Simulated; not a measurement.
{"formula": "YCuF6", "space_group": "R-3", "property": "effective masses", "method": {"name": "r²SCAN without spin–orbit coupling or phonons, as the bare bands' conductivity masses, averaged over each edge's carriers at 300 K", "program": "The DFT code and BoltzTraP2 26.3.1", "known_error": "We have no test on magnets or on bands as narrow as its electrons' and holes', whose masses depend strongly on the functional, and whose real carriers often hop as small polarons."}, "notes": ["A carrier's mass is the harmonic mean over directions.", "The distance to the next band is the least at one k-point, among the states within 0.1 eV of the edge.", "The masses are averaged over magnetic domains.", "The moments are held in their order, which a real crystal may have lost at 300 K. Another order, even of nearly the same energy, can halve or double a heavy mass.", "Values are capped at 50 mₑ. A heavier mass is only rough, and the interpolation's noise can make it far too light.", "The remaining notes are on the crystal's structure and ground state.", "r²SCAN can choose the wrong magnetic order, or give one to a crystal that really has none."], "caution": "Some of these results are doubtful; see the notes after them.", "structure": {"cell": {"a": 5.182, "c": 14.184}, "sites": [["Y", "3a", 0, 0, 0], ["Cu", "3b", 0, 0, 0.5], ["F", "18f", 0.0155, 0.3022, 0.5775]], "relaxed_in": "r²SCAN", "starting_structure": "a calculated one from the Alexandria database"}, "values": {"electron_mass_mₑ": "over 50", "electron_masses_by_direction_mₑ": {"in the ab plane": "over 50", "along c": "over 50"}, "electron_density_of_states_mass_mₑ": 34, "effective_density_of_conduction_states_at_300_K_per_cm3": 5e+21, "distance_to_the_next_conduction_band_of_its_spin_eV": 0.0, "hole_mass_mₑ": 22, "hole_masses_by_direction_mₑ": {"in the ab plane": 24, "along c": 18}, "hole_density_of_states_mass_mₑ": 19, "effective_density_of_valence_states_at_300_K_per_cm3": 2.1e+21, "distance_to_the_next_valence_band_of_its_spin_eV": 0.0}, "ground_state": {"method": "r²SCAN", "program": "dft", "energy_above_hull_meV_per_atom": 58, "magnetic_order": "antiferromagnetic"}, "notes_on_the_results": {"notes": ["Electrons: 74 mₑ in the ab plane and 88 along c, with a harmonic mean of 78. Their density-of-states mass, with all bands and valleys, is 34.3 mₑ. At the edge's own wavevector, the next band of its spin lies 0.03 eV higher. Among the states within 0.1 eV of the edge, that vertical distance falls to zero.", "The gap of these bands, 2.29 eV, is well under HSE06's, 4.34, but HSE06 can overstate the gaps of such compounds, so either may be the nearer.", "The magnetic cell is twice as large as the crystal's primitive cell. That folds the bands, so the next band can be the same one, brought from another wavevector.", "The remaining notes are on the crystal's structure and ground state.", "Without a U, the gap in r²SCAN of a compound with moments on an open d shell can be several times too narrow."]}, "run_times": {"this_property": ["r²SCAN single point with band energies, 4 runs (16 atoms, 256 k-points, spin-polarised): from 40 s (bands at 132 k-points) to 52 s (bands at 320 k-points) on 16 vCPUs, summing to 3.1 min.", "BoltzTraP2, band interpolation and Boltzmann transport (16 atoms, 14 bands, 267 irreducible k-points): 8 s on 4 vCPUs (AMD EPYC).", "Together these used 50 vCPU-minutes."]}}